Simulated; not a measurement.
{"what": "the O 1s, Si 2p and Zr 3d XPS lines at a defect", "defect": "interstitial H", "place": "2.7 Å into the amorphous SiO₂ from interface 2, orthorhombic Hf₀.₅Zr₀.₅O₂(100) over amorphous SiO₂", "stack": "orthorhombic Hf₀.₅Zr₀.₅O₂(100) on amorphous SiO₂", "series": ["XPS lines: interstitial H in a stack of orthorhombic Hf₀.₅Zr₀.₅O₂(100) on amorphous SiO₂, by its depth at interface 2, orthorhombic Hf₀.₅Zr₀.₅O₂(100) over amorphous SiO₂"], "model": "The clean cell has 261 atoms and is 11.3 × 11.3 Å in the plane. It repeats 13 Å of orthorhombic Hf₀.₅Zr₀.₅O₂ and 13 Å of amorphous SiO₂, with no vacuum. The periodic stack has 13 Å of orthorhombic Hf₀.₅Zr₀.₅O₂(100), at its own lattice, and 13 Å of amorphous SiO₂, with two abrupt interfaces and no hydrogen. The crystal's longest axis is normal to the interfaces, so it is polarised along them, and not across them. The glass was melted and quenched between the crystal's faces, with springs to keep the crystal whole, on the learned potential NEP89, and then annealed on the learned potential PET-MAD, while a restraint kept the layers from polarising along the normal. This one was chosen from 8 that r²SCAN relaxed, by their energies, gaps, built-in fields and odd coordinations. It was made with Hf, of which Zr then replaced half, in an ordered pattern. r²SCAN aged it by keeping whichever of 252 local disturbances lowered it, and relaxed its atoms and its period. It is one model of many possible local structures.", "method": "XPS binding energies by ΔSCF in VASP 6.6.1, with plane waves to 420 eV and PAW potentials, in the screened hybrid HSE06, the meta-GGA r²SCAN and the GGA PBEsol, each self-consistent. A binding energy is the total energy with one core electron taken from one atom, less the ground state's, with the atoms held. The valence electrons relax about the hole. The hole is spherical and has no spin, and the other core electrons are frozen, so there are no multiplets, spin–orbit splittings, satellites or widths. The structures were relaxed beforehand in our DFT code's HSE06. The runs have the one k-point (¼, ¼, ¼). The electron leaves the cell, and the hole's periodic images are removed by this study's own solution of Komsa and Pasquarello's model, with the layers' calculated optical permittivities. That leaves a lone hole at its nearest interface, with the thick layer on each side going on for ever, and with any layer of under 8.5 Å between them as it is. No layer has free carriers. The defect has the lowest form that a search found near its site, from starts that were built by rule or proposed by learned potentials. It's named as it was built, and its bonds show what it became. Only a few of the added and near atoms have a hole. Most near ones were picked for a bond to an added atom or for the largest change of their potential in our DFT code, so they aren't typical. Each charge has the spin that a search for lower electronic states found in our DFT code, and keeps it with the hole. Of the charges that stayed at the defect, those given are up to three that HSE06 has lowest as the Fermi level crosses the gap of orthorhombic Hf₀.₅Zr₀.₅O₂, with the one at its top, and the neutral one of a bare O vacancy. None under −4 was tried, and those over +4 only for some impurities and added protons. The defect's own images are removed by that model too, with static permittivities, and its cell is lined up with the clean stack at the far atoms. The PAW files are H, Hf_sv_GW, O, Si_GW and Zr_sv. VASP's warning from BRMIX comes once, as a charged cell's run starts from neutral atoms' densities, and is harmless there. Where mixing didn't settle, a run went on by direct minimisation, and any error from FEXCP is that first try's.", "known_errors": "Against measurements, this study's HSE06 values (r²SCAN's at metals) were off on average by 0.32 eV (28.4%) in 55 shifts of atoms at interfaces or defects (with the right sign in 50 of the 51 of 0.3 eV or more), 0.33 eV (12.1%) in 16 shifts between layers (with the right sign in 16 of the 16 of 0.3 eV or more) and 0.42 eV (42% of a typical shift of 1 eV) in 38 lines counted from another element's or from a metal's Fermi level. Our marks are 25% with nine right signs in ten for each of the first two groups, and 0.5 eV for the third. By those, the first misses. Without GeO₂'s values, whose miss led us to change Ge's PAW file, the first group was 0.29 eV (26.6%) off, and the first misses. 49 more measured values have no calculated one. A measured peak's assignment to a bonding is itself often inferred, and some were measured on another shell, as Ga's and Ge's 3d. Of the shifts in the first two groups, O's 12 were 0.50 eV (32.1%) off; Si's 36 were 0.20 eV (10.8%) off. As a test of the frozen core, HSE06's shifts between gas molecules were set against all-electron ΔSCF in PySCF: O 1s was, on average over 15 shifts, 0.02 eV (1%) off; Si 2p was, on average over 5 shifts, 0.26 eV (12%) too large; Zr 3d was, in one shift, 0.09 eV (4%) too large. In r²SCAN, a cell of twice the area moved six shifts in three clean stacks by up to 0.04 eV (4% of a shift of 1 eV), and a 4 × 4 mesh of k-points by up to 0.01. A shift between two layers includes this model's interface dipole. Its error can only be judged from the band offsets, which have the functional's own error too. Over this study's defects the size checks average 0.02, 0.03 and 0.07 eV at charges 0, ±1 and ±2 (about 9, 3 and 6% of the initial-state changes), though far-reaching forms have none. At ±3 and ±4, where few have one, the correction for the defect's images averages 0.4 eV (25%). No higher charge has one, so those are the least sure. ", "conventions": "A shift is positive where the binding energy is higher, and counts from a layer's mean line in the clean stack: O 1s and Zr 3d from that of the orthorhombic Hf₀.₅Zr₀.₅O₂ and Si 2p from that of the amorphous SiO₂. A mean line is that of the layer's regular inner atoms, with their mean initial state and the mean screening of up to three of them. A shift's initial-state part is that of the core's Kohn–Sham level in the ground state, and its final-state part is the rest, which comes from how the hole is screened. Each binding energy is calculated as a difference from the same line in a gas, and put on an absolute scale by the measured O 1s at 539.9 eV in H₂O (as given in Huang, J. Chem. Theory Comput., 20, 7990, 2024) and Si 2p at 107.3 eV in SiH₄ (as given in Ozaki, arXiv:1607.05544, 2016). A shift uses no measured value. The valence edge of orthorhombic Hf₀.₅Zr₀.₅O₂ is its bulk's, at the layer's middle in the clean stack, in each functional's own bands, and a crystal's includes spin–orbit coupling. Its distance from this cell's last filled level is our DFT code's, with r²SCAN's for PBEsol. A measurement from the Fermi level is higher by that level's height over the edge. An IAO charge is an atom's charge in our DFT code's intrinsic atomic orbitals, in HSE06, without the hole. Atoms keep their numbers in the clean stack. A depth counts from the plane that divides two layers, which an interface's own atoms can lie on either side of. Interface 1 is orthorhombic Hf₀.₅Zr₀.₅O₂(100) under amorphous SiO₂. Interface 2 is orthorhombic Hf₀.₅Zr₀.₅O₂(100) over amorphous SiO₂. Added atoms follow the last. A change is an atom's binding energy with the defect, less its own in the clean stack. Places in Å count from the defect's centre, with z across the layers. A size check is what a cell of twice the area, relaxed again, would add to a line's initial-state part, going by the potential at that atom in our DFT code's HSE06. The values don't include it.", "mean_lines_of_the_clean_stack": [{"line": "Zr 3d", "layer": "orthorhombic Hf₀.₅Zr₀.₅O₂", "inner_atoms": 15, "of_which_a_hole_counts_in_the_mean": 3, "shift_eV": "the zero", "Zr 3d binding energy from the valence edge of orthorhombic Hf₀.₅Zr₀.₅O₂, less that of gaseous ZrF₄ from the vacuum, eV": {"HSE06": -11.93, "r²SCAN": -11.14, "PBEsol": -10.85}, "standard_deviation_of_their_initial_state_shifts_in_PBEsol_eV": 0.07, "slope_of_the_layer's_initial_state_shifts_along_z_in_PBEsol_eV_per_nm": 0.14, "part of the line that is screening by the other layers, in the continuum model, eV": 0.05}, {"line": "O 1s", "layer": "orthorhombic Hf₀.₅Zr₀.₅O₂", "inner_atoms": 46, "of_which_a_hole_counts_in_the_mean": 3, "shift_eV": "the zero", "O 1s binding energy from the valence edge of orthorhombic Hf₀.₅Zr₀.₅O₂, eV": {"HSE06": 527.29, "r²SCAN": 527.99, "PBEsol": 528.4}, "standard_deviation_of_their_initial_state_shifts_in_PBEsol_eV": 0.2, "slope_of_the_layer's_initial_state_shifts_along_z_in_PBEsol_eV_per_nm": 0.14, "part of the line that is screening by the other layers, in the continuum model, eV": 0.05}, {"line": "Si 2p", "layer": "amorphous SiO₂", "inner_atoms": 22, "of_which_a_hole_counts_in_the_mean": 3, "shift_eV": "the zero", "Si 2p binding energy from the valence edge of orthorhombic Hf₀.₅Zr₀.₅O₂, eV": {"HSE06": 100.08, "r²SCAN": 100.8, "PBEsol": 100.9}, "standard_deviation_of_their_initial_state_shifts_in_PBEsol_eV": 0.19, "slope_of_the_layer's_initial_state_shifts_along_z_in_PBEsol_eV_per_nm": -0.28, "part of the line that is screening by the other layers, in the continuum model, eV": -0.11}, {"line": "O 1s", "layer": "amorphous SiO₂", "inner_atoms": 40, "of_which_a_hole_counts_in_the_mean": 3, "shift_eV": {"HSE06": 1.84, "r²SCAN": 1.93, "PBEsol": 1.84}, "O 1s binding energy from the valence edge of orthorhombic Hf₀.₅Zr₀.₅O₂, eV": {"HSE06": 529.13, "r²SCAN": 529.92, "PBEsol": 530.24}, "standard_deviation_of_their_initial_state_shifts_in_PBEsol_eV": 0.16, "slope_of_the_layer's_initial_state_shifts_along_z_in_PBEsol_eV_per_nm": -0.28, "part of the line that is screening by the other layers, in the continuum model, eV": -0.11}], "the_same_atoms_in_the_clean_stack": [{"atom": "O150", "place": "0.3 Å into the amorphous SiO₂ from interface 2", "bonds_angstrom": {"Si171": 1.732, "Zr1": 2.129, "Hf10": 2.144}, "bond_angles_degrees": [100, 104, 105], "iao_charge": -0.82, "O 1s shift, eV": {"HSE06": -0.09, "r²SCAN": -0.07, "PBEsol": -0.05}, "parts_of_PBEsol's_shift_eV": {"initial_state": -0.47, "final_state": 0.42}}, {"atom": "Si174", "place": "0.6 Å into the amorphous SiO₂ from interface 2", "bonds_angstrom": {"O258": 1.59, "O227": 1.617, "O223": 1.618, "O261": 1.63}, "iao_charge": 1.75, "Si 2p shift, eV": {"HSE06": -0.62, "r²SCAN": -0.67, "PBEsol": -0.66}, "parts_of_PBEsol's_shift_eV": {"initial_state": -0.14, "final_state": -0.52}}, {"atom": "Zr2", "place": "1.3 Å into the orthorhombic Hf₀.₅Zr₀.₅O₂ from interface 2", "bonds_angstrom": {"O112": 1.979, "O124": 2.012, "O261": 2.044, "O201": 2.154, "O110": 2.251, "O188": 2.279, "O99": 2.678}, "iao_charge": 1.65, "Zr 3d shift, eV": {"HSE06": 0.18, "r²SCAN": 0.17, "PBEsol": 0.16}, "parts_of_PBEsol's_shift_eV": {"initial_state": 0.01, "final_state": 0.15}}], "with_the_defect": [{"charge": "+1", "net_spin_moment_mu_B": 0, "Fermi levels at which our DFT code's HSE06 has it lowest of the charges that stayed at the defect, in eV over the valence edge of orthorhombic Hf₀.₅Zr₀.₅O₂ where that layer comes nearest, in a gap of 5.57 eV": [0.0, 4.51], "place": "1.0 Å into the amorphous SiO₂ from interface 2", "new_bonds_angstrom": {"O150–H262": 0.96}, "broken_bonds_angstrom": {"Hf10–O150": 3.29}, "atoms_with_a_hole": [{"atom": "O150", "which": "bonded to the added H", "place": "0.8 Å into the amorphous SiO₂ from interface 2", "bonds_angstrom": {"H262": 0.964, "Si171": 1.797, "Zr1": 2.25}, "bond_angles_degrees": [95, 122, 122], "iao_charge": -0.79, "O 1s shift, eV": {"HSE06": 1.76, "r²SCAN": 1.78, "PBEsol": 1.64}, "parts_of_PBEsol's_shift_eV": {"initial_state": 0.41, "final_state": 1.23}, "change_eV": {"HSE06": 1.85, "r²SCAN": 1.85, "PBEsol": 1.68}, "parts_of_PBEsol's_change_eV": {"initial_state": 0.88, "final_state": 0.8}, "size_check_eV": -0.01}, {"atom": "Si174", "which": "3.9 Å from the defect's centre", "place": "0.5 Å into the amorphous SiO₂ from interface 2", "bonds_angstrom": {"O258": 1.585, "O227": 1.616, "O223": 1.623, "O261": 1.635}, "iao_charge": 1.76, "Si 2p shift, eV": {"HSE06": -0.51, "r²SCAN": -0.57, "PBEsol": -0.57}, "parts_of_PBEsol's_shift_eV": {"initial_state": -0.04, "final_state": -0.53}, "change_eV": {"HSE06": 0.11, "r²SCAN": 0.1, "PBEsol": 0.09}, "parts_of_PBEsol's_change_eV": {"initial_state": 0.1, "final_state": -0.01}, "size_check_eV": 0.02}, {"atom": "Zr2", "which": "6.9 Å from the defect's centre", "place": "1.3 Å into the orthorhombic Hf₀.₅Zr₀.₅O₂ from interface 2", "bonds_angstrom": {"O112": 1.985, "O124": 2.012, "O261": 2.035, "O201": 2.163, "O110": 2.246, "O188": 2.262, "O99": 2.713}, "iao_charge": 1.65, "Zr 3d shift, eV": {"HSE06": 0.33, "r²SCAN": 0.3, "PBEsol": 0.28}, "parts_of_PBEsol's_shift_eV": {"initial_state": 0.13, "final_state": 0.15}, "change_eV": {"HSE06": 0.14, "r²SCAN": 0.13, "PBEsol": 0.12}, "parts_of_PBEsol's_change_eV": {"initial_state": 0.12, "final_state": 0.0}, "size_check_eV": 0.0}], "near_atoms_angstrom": {"H262": [0.0, 0.0, 0.0], "O150": [-0.84, 0.43, 0.21], "O143": [1.92, -0.49, 0.7], "Si171": [-0.99, 2.21, 0.38], "O203": [0.36, 2.29, 1.42], "O125": [-0.13, -0.28, 2.79], "Zr1": [-2.01, -0.06, 2.07], "O257": [1.78, 2.13, -0.95], "Si151": [2.61, -1.21, -0.65], "O245": [1.52, -2.0, -1.6], "Hf10": [1.63, 0.92, 2.33], "O212": [-0.71, 2.68, -1.16], "O251": [-2.45, 1.71, 1.11], "O223": [-1.81, -2.26, 1.34], "O200": [0.76, -2.98, 0.96], "Si163": [0.65, 2.54, -2.01], "O146": [0.39, 1.42, -3.16], "Si174": [-3.19, -2.22, 0.49], "Zr2": [-4.33, -4.78, 2.32]}, "PBEsol's initial-state changes of the near atoms' lines, with no hole, eV": {"O150 1s": 0.88, "O143 1s": 0.25, "Si171 2p": 0.44, "O203 1s": 0.46, "O125 1s": 0.21, "Zr1 3d": 0.27, "O257 1s": 0.21, "Si151 2p": 0.24, "O245 1s": 0.2, "Hf10 4f": 0.07, "O212 1s": 0.18, "O251 1s": 0.34, "O223 1s": 0.14, "O200 1s": 0.23, "Si163 2p": 0.17, "O146 1s": 0.17}}, {"charge": "−1", "net_spin_moment_mu_B": 0, "Fermi levels at which our DFT code's HSE06 has it lowest of the charges that stayed at the defect, in eV over the valence edge of orthorhombic Hf₀.₅Zr₀.₅O₂ where that layer comes nearest, in a gap of 5.57 eV": [4.52, 5.57], "place": "0.4 Å into the amorphous SiO₂ from interface 2", "new_bonds_angstrom": {"Zr2–H262": 2.15, "Si174–H262": 1.62}, "broken_bonds_angstrom": {"Zr2–O99": 3.0}, "atoms_with_a_hole": [{"atom": "O150", "which": "5.4 Å from the defect's centre", "place": "0.3 Å into the amorphous SiO₂ from interface 2", "bonds_angstrom": {"Si171": 1.73, "Zr1": 2.139, "Hf10": 2.143}, "bond_angles_degrees": [101, 104, 106], "iao_charge": -0.82, "O 1s shift, eV": {"HSE06": -0.31, "r²SCAN": -0.27, "PBEsol": -0.23}, "parts_of_PBEsol's_shift_eV": {"initial_state": -0.69, "final_state": 0.46}, "change_eV": {"HSE06": -0.21, "r²SCAN": -0.2, "PBEsol": -0.18}, "parts_of_PBEsol's_change_eV": {"initial_state": -0.22, "final_state": 0.04}, "size_check_eV": 0.02}, {"atom": "Si174", "which": "bonded to the added H", "place": "0.5 Å into the amorphous SiO₂ from interface 2", "bonds_angstrom": {"O258": 1.61, "H262": 1.623, "O223": 1.675, "O261": 1.692, "O227": 1.737}, "iao_charge": 1.58, "Si 2p shift, eV": {"HSE06": -1.32, "r²SCAN": -1.35, "PBEsol": -1.32}, "parts_of_PBEsol's_shift_eV": {"initial_state": -0.56, "final_state": -0.76}, "change_eV": {"HSE06": -0.7, "r²SCAN": -0.68, "PBEsol": -0.66}, "parts_of_PBEsol's_change_eV": {"initial_state": -0.43, "final_state": -0.23}, "size_check_eV": 0.0}, {"atom": "Zr2", "which": "bonded to the added H", "place": "1.1 Å into the orthorhombic Hf₀.₅Zr₀.₅O₂ from interface 2", "bonds_angstrom": {"O261": 2.026, "O124": 2.036, "O112": 2.042, "H262": 2.146, "O201": 2.172, "O110": 2.264, "O188": 2.292}, "iao_charge": 1.6, "Zr 3d shift, eV": {"HSE06": -0.25, "r²SCAN": -0.24, "PBEsol": -0.22}, "parts_of_PBEsol's_shift_eV": {"initial_state": -0.32, "final_state": 0.1}, "change_eV": {"HSE06": -0.44, "r²SCAN": -0.4, "PBEsol": -0.39}, "parts_of_PBEsol's_change_eV": {"initial_state": -0.33, "final_state": -0.06}, "size_check_eV": -0.01}], "near_atoms_angstrom": {"H262": [0.0, 0.0, 0.0], "Si174": [-0.3, 1.59, -0.12], "Zr2": [-1.41, -0.56, 1.52], "O261": [-1.81, 1.15, 0.52], "O258": [-0.16, 1.51, -1.72], "O223": [1.09, 1.89, 0.76], "O124": [0.49, -0.64, 2.25], "O201": [-1.03, -2.53, 0.68], "Hf6": [2.22, 0.56, 1.83], "O249": [2.93, -1.13, 0.44], "O227": [-0.75, 3.23, 0.23], "O188": [-3.08, -1.27, 0.12], "Si158": [-2.39, -2.7, -0.21], "Si184": [-1.02, 1.69, -3.05], "O110": [-1.73, 1.03, 3.09], "O144": [1.4, -3.39, 0.42], "O200": [3.65, 1.18, 0.32], "O150": [2.45, 4.77, 0.05]}, "PBEsol's initial-state changes of the near atoms' lines, with no hole, eV": {"Si174 2p": -0.43, "Zr2 3d": -0.33, "O261 1s": -0.59, "O258 1s": -0.87, "O223 1s": -0.53, "O124 1s": -0.24, "O201 1s": -0.3, "Hf6 4f": -0.18, "O249 1s": -0.17, "O227 1s": -0.77, "O188 1s": -0.3, "Si158 2p": -0.26, "Si184 2p": -0.47, "O110 1s": -0.17, "O144 1s": -0.22, "O200 1s": -0.22}}], "agreement_of_the_functionals_on_the_changes": {"margin": 0.1, "all methods": {"on_each_atom's_sign": {"agree": 5, "disagree": 0, "too_close_to_tell": 1}, "on_each_pair's_order": {"agree": 14, "disagree": 0, "too_close_to_tell": 1}}, "r²SCAN against HSE06": {"on_each_atom's_sign": {"agree": 5, "disagree": 0, "too_close_to_tell": 1}, "on_each_pair's_order": {"agree": 14, "disagree": 0, "too_close_to_tell": 1}, "mean_difference": 0.00833, "mean_absolute_difference_as_percent_of_the_mean_size": 2.6, "mean_absolute_difference_in_changes_between_atoms_as_percent_of_their_mean_size": 2.4}, "PBEsol against HSE06": {"on_each_atom's_sign": {"agree": 5, "disagree": 0, "too_close_to_tell": 1}, "on_each_pair's_order": {"agree": 14, "disagree": 0, "too_close_to_tell": 1}, "mean_difference": -0.015, "mean_absolute_difference_as_percent_of_the_mean_size": 9.6, "mean_absolute_difference_in_changes_between_atoms_as_percent_of_their_mean_size": 9.0}}, "median minutes for one hole on 32 CPUs, with each functional starting from the last one's orbitals": {"PBEsol": 6.4, "r²SCAN": 7.0, "HSE06": 40.6}, "run_times": ["single points of the ground state in VASP, in PBEsol, then r²SCAN, then HSE06, 3 runs (261 to 262 atoms): 2,715 to 6,824 s each on 32 vCPUs (AMD EPYC).", "single points with a core hole in VASP, in PBEsol, then r²SCAN, then HSE06, 21 runs (261 to 262 atoms): 2,134 to 4,932 s each on 32 vCPUs (AMD EPYC, Intel Xeon)."]}